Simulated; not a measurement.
{"subject": "A step of wet etching: the Si–Ge bond of Si(GeH₃)₃–GeH₃, attacked in water by HF₂⁻, with 3 further water molecules", "context": "The cluster is a free molecule that stands for one site of SiGe, with no lattice to hold it. The etchant is met in buffered and dilute HF. Clusters and etchants are crossed systematically, so this needn't be a workable etch, and one step's rate isn't a film's etch rate.", "cluster_smiles": "[GeH3][Si:1]([GeH3])([GeH3])[GeH3:2]", "etchant_smiles": "[F-:3].F", "numbered_atoms": "1 is the centre, 2 leaves it, and 3 or an atom like it attacks. Protons on N, O, S and halogens are free to move, so the names are of the starting forms.", "total_charge": -1, "method": {"search": "A learned potential (OrbMol-v2), with a correction for the solvent that we fitted to DFT, searched at random for the complexes, intermediates and saddles, with protons passing directly or by way of the other molecules. It kept only paths on which the named etchant breaks the named bond, though a water may bind the centre too, and which leave the cluster's other bonds whole. So an attack by another of the molecules, on another bond or on a capping group may be faster. Most of that search ran on a quicker network that we taught to copy the potential, which then refined the lowest. All structures are closed shells, so no path by way of radicals, or of the solid's own electrons and holes, was searched.", "structures_and_vibrations": "B3LYP-D4 in PySCF, in a C-PCM continuum of water with SMD's radii (but at least 2 Å for metals), then converged the lowest candidates, followed each saddle downhill to both its ends by relaxations in short steps, and gave the vibrations, by differences of its forces. Its basis is def2-SVP on H to F, and def2-TZVP on heavier atoms without the main groups' f functions, with diffuse functions on N, chalcogens and halogens. Every structure, vibration and energy here is from DFT or beyond. ", "energies": "Final energies are single points by PySCF, in the def2-TZVPD basis with density fitting, in SMD's continuum of water at 25 °C, with SMD18's radii for Br and I and at least 2 Å for each metal. Elements past Kr have def2's scalar-relativistic core potentials, and there is no other relativity, no spin–orbit coupling and no counterpoise correction. The second continuum is C-PCM, with 1.2 times the van der Waals radii (1.32 Å for H, and at least 2.4 Å for metals) and no surface tensions. The values in a vacuum are on the same structures. There most ions with two or more negative charges don't bind their last electrons, which only the basis holds in. CCSD(T) is a composite estimate of its basis limit in a vacuum, with ωB97M-V's solvation energy added: Hartree–Fock in quadruple zeta, MP2's correlation extrapolated from triple and quadruple zeta (both by PySCF), and Psi4's DLPNO-CCSD(T) less its local MP2 in triple zeta, with its normal cut-offs, but for a tight one on pairs and looser ones on triples. The bases are jun-cc-pV(n+d)Z for H, B to F and Al to Cl, cc-pwCVnZ for the d block, and aug-cc-pwCVnZ less its highest diffuse shell for the heavier p block, with core potentials from Cu on. The d block's outer cores and the heavier p block's d shells are correlated, and other cores are frozen. On 14 small reactions of ours, the local approximation was 0.014 eV (0.6% of their mean size) from canonical CCSD(T) on average, and at most 0.04 eV (3%), and bound every complex a little too weakly.", "charges_and_bond_orders": "Charges, Wiberg's bond orders (both in intrinsic atomic orbitals) and frontier levels are ωB97M-V's in SMD. Atoms are numbered by their lines in that point's own structure, and angles are in degrees.", "free_energies": "A free energy adds to each method's energy the zero-point and thermal terms of a rigid rotor and harmonic oscillator, with Grimme's free-rotor entropy for soft modes, at 1 mol/L. Each state is the lowest arrangement that was found for it, with no symmetry number or entropy of conformers, so values are for one bond. Changes of conformer and of hydrogen bonds, the moves of protons away from an intermediate's centre or within the reactants' and products' complexes, and a metal's uptake of water are all taken to be fast.", "barriers_and_rates": "The barrier is the largest rise in free energy along the path, from the separate reactants, their complex, or any intermediate that is reached before that rise's top. B3LYP-D4, with estimated thermal terms, judges which minima off the path are so reached. But where such a minimum seemed deep enough to raise the barrier, and its way in lay within about 30 kJ/mol of that top, ωB97M-V at 25 °C settles it for all methods. Every method's barrier is along the path that is lowest by ωB97M-V, which needn't be its own lowest. Rates are Eyring's, with no tunnelling or recrossing. The continuum is that of pure water at 25 °C at every temperature, which is a rough stand-in for a hot or concentrated bath, and its own entropy is counted in the energy. Bringing molecules together costs a gas's entropy here, so a barrier from the separate reactants probably grows too fast with temperature, by roughly 15 kJ/mol in 100 K, and these rates give no reliable activation energy."}, "known_errors": "These calculations missed their check against measurements, in every method. On 31 measured rates of molecules in water, ωB97M-V's barriers are 13 kJ/mol (17%) off on average, which is over a hundredfold in rate. It orders 49 of 53 clearly different pairs of molecules' rates rightly, but its differences are about as far off as the measured ones are large. Against 19 etch rates of Si, Ge and their compounds, each taken as one site's barrier, it's 27 kJ/mol (30%) off, and orders only 16 of 21 clear pairs rightly, so it doesn't predict selectivities. Its 22 activation energies are 30 kJ/mol (51%) too low on average. No molecule tested an oxidation, fluoride's attack on Si, or any bond of Si or Ge but Si–O, and nothing tested HfO₂, ZrO₂, a low-k film or any III–V compound but AlN. For bonds of Ge, ωB97M-V rightly makes SiGe slower than Si in TMAH, but with a barrier 40 kJ/mol (46%) too high. That of Ge in H₂O₂ is 57 (83%) too high, which wrongly makes it slower than Si there, though it really etches far faster. In our own tests, three new searches in place of the one, with an earlier and less thorough way of following them up, moved 102 barriers by 4 kJ/mol (6%) on average, 13 of them by over 10, and by at most 26. Converging and vibrating the structures again in a triple-zeta basis on every atom moved 21 smaller cases' barriers by 1.2 kJ/mol (1.4%) on average, and by at most 4. The forces leave out the grid's response. Adding it, on a finer grid, moved 34 structures' free energies by 0.3 kJ/mol on average (0.4% of a typical barrier), and by at most 3.", "separate_reactants": {"about": "The zero of every level is the cluster alone at 1 mol/L, and the etchant together with its waters at 1 mol/L, each in the continuum. The etchant's waters are arranged as in a further search, for forms with fewer hydrogen bonds, whose softer vibrations lower the free energy. ", "cluster": {"centre": "Si2", "centre's_charge": -0.01, "centre's_neighbours": [{"atoms": "Si2–Ge5", "group": "GeH₃, which leaves", "length_ang": 2.39, "bond_order": 0.99, "charge": 0.26}, {"atoms": "Si2–Ge1", "group": "GeH₃", "length_ang": 2.391, "bond_order": 0.99, "charge": 0.26, "angle_from_the_leaving_atom": 110}, {"atoms": "Si2–Ge3", "group": "GeH₃", "length_ang": 2.39, "bond_order": 0.99, "charge": 0.26, "angle_from_the_leaving_atom": 110}, {"atoms": "Si2–Ge4", "group": "GeH₃", "length_ang": 2.39, "bond_order": 0.99, "charge": 0.26, "angle_from_the_leaving_atom": 109}], "highest_filled_eV": -9.429, "lowest_empty_eV": 1.187}, "etchant_with_its_waters": {"molecules": "HF₂⁻ + 3 H₂O", "highest_filled_eV": -11.33, "imaginary_modes_counted_as_real_per_cm": ["52i"]}}, "mechanism": "associative: the centre takes a new group, and the bond breaks afterwards", "lowest_path_found": [{"point": "the reactants' complex", "molecules": "Ge₄SiH₁₂ + HF₂⁻ + 3 H₂O", "free_energy_at_25_C_kJ_per_mol": {"ωB97M-V": 39.0, "PBE0-D3(BJ)": 36.1, "r²SCAN-D4": 35.6, "LC-ωPBE-D3(BJ)": 38.8, "ωB97M-V in C-PCM": 48.1}, "energy_without_thermal_terms_by_ωB97M-V_kJ_per_mol": -28.1, "centre": "Si2", "centre's_charge": -0.02, "centre's_neighbours": [{"atoms": "Si2–Ge5", "group": "GeH₃, which leaves", "length_ang": 2.39, "bond_order": 0.99, "charge": 0.26}, {"atoms": "Si2–Ge1", "group": "GeH₃", "length_ang": 2.392, "bond_order": 0.99, "charge": 0.25, "angle_from_the_leaving_atom": 109}, {"atoms": "Si2–Ge3", "group": "GeH₃", "length_ang": 2.391, "bond_order": 0.99, "charge": 0.26, "angle_from_the_leaving_atom": 110}, {"atoms": "Si2–Ge4", "group": "GeH₃", "length_ang": 2.392, "bond_order": 0.99, "charge": 0.25, "angle_from_the_leaving_atom": 109}]}, {"point": "saddle 1", "what": "Between the two ends of its descents, Si2–F6 forms, H24 moves from O8 to F7 and H25 moves from F6 to O8.", "unstable_mode_per_cm": "74i", "that_mode_mostly_changes": ["Si2–F6"], "free_energy_at_25_C_kJ_per_mol": {"ωB97M-V": 82.0, "PBE0-D3(BJ)": 85.2, "r²SCAN-D4": 75.8, "LC-ωPBE-D3(BJ)": 93.2, "ωB97M-V in C-PCM": 76.7}, "energy_without_thermal_terms_by_ωB97M-V_kJ_per_mol": 8.9, "centre": "Si2", "centre's_charge": 0.27, "centre's_neighbours": [{"atoms": "Si2–Ge5", "group": "GeH₃, which leaves", "length_ang": 2.392, "bond_order": 0.96, "charge": 0.24}, {"atoms": "Si2–Ge1", "group": "GeH₃", "length_ang": 2.501, "bond_order": 0.81, "charge": 0.04, "angle_from_the_leaving_atom": 96}, {"atoms": "Si2–Ge3", "group": "GeH₃", "length_ang": 2.39, "bond_order": 0.96, "charge": 0.22, "angle_from_the_leaving_atom": 120}, {"atoms": "Si2–Ge4", "group": "GeH₃", "length_ang": 2.39, "bond_order": 0.97, "charge": 0.22, "angle_from_the_leaving_atom": 120}, {"atoms": "Si2–F6", "group": "F", "length_ang": 2.053, "bond_order": 0.2, "charge": -0.69, "hydrogen_bonds_accepted": 1, "angle_from_the_leaving_atom": 82}], "other_changing_bonds": [{"atoms": "F6–H25", "length_ang": 1.536, "bond_order": 0.15}, {"atoms": "F7–H24", "length_ang": 1.092, "bond_order": 0.46}, {"atoms": "O8–H24", "length_ang": 1.271, "bond_order": 0.37}]}, {"point": "intermediate 1", "what": "an adduct", "molecules": "Ge₄SiH₁₂F⁻ + HF + 3 H₂O", "free_energy_at_25_C_kJ_per_mol": {"ωB97M-V": 77.4, "PBE0-D3(BJ)": 80.8, "r²SCAN-D4": 71.5, "LC-ωPBE-D3(BJ)": 90.1, "ωB97M-V in C-PCM": 71.4}, "energy_without_thermal_terms_by_ωB97M-V_kJ_per_mol": 6.3, "centre": "Si2", "centre's_charge": 0.32, "centre's_neighbours": [{"atoms": "Si2–Ge5", "group": "GeH₃, which leaves", "length_ang": 2.397, "bond_order": 0.95, "charge": 0.23}, {"atoms": "Si2–Ge1", "group": "GeH₃", "length_ang": 2.526, "bond_order": 0.78, "charge": 0.01, "angle_from_the_leaving_atom": 94}, {"atoms": "Si2–Ge3", "group": "GeH₃", "length_ang": 2.393, "bond_order": 0.96, "charge": 0.21, "angle_from_the_leaving_atom": 120}, {"atoms": "Si2–Ge4", "group": "GeH₃", "length_ang": 2.392, "bond_order": 0.96, "charge": 0.21, "angle_from_the_leaving_atom": 120}, {"atoms": "Si2–F6", "group": "F", "length_ang": 1.962, "bond_order": 0.24, "charge": -0.68, "hydrogen_bonds_accepted": 1, "angle_from_the_leaving_atom": 84}], "imaginary_modes_counted_as_real_per_cm": ["22i"]}, {"point": "saddle 2", "what": "Between the two ends of its descents, Si2–Ge5 breaks.", "unstable_mode_per_cm": "58i", "that_mode_mostly_changes": ["Si2–Ge5"], "free_energy_at_25_C_kJ_per_mol": {"ωB97M-V": 108.4, "PBE0-D3(BJ)": 119.4, "r²SCAN-D4": 110.8, "LC-ωPBE-D3(BJ)": 134.3, "ωB97M-V in C-PCM": 104.3}, "energy_without_thermal_terms_by_ωB97M-V_kJ_per_mol": 41.5, "centre": "Si2", "centre's_charge": 0.63, "centre's_neighbours": [{"atoms": "Si2–Ge5", "group": "GeH₃, which leaves", "length_ang": 3.66, "bond_order": 0.05, "charge": -0.39}, {"atoms": "Si2–Ge1", "group": "GeH₃", "length_ang": 2.407, "bond_order": 0.96, "charge": 0.21, "angle_from_the_leaving_atom": 85}, {"atoms": "Si2–Ge3", "group": "GeH₃", "length_ang": 2.398, "bond_order": 0.96, "charge": 0.22, "angle_from_the_leaving_atom": 73}, {"atoms": "Si2–Ge4", "group": "GeH₃", "length_ang": 2.398, "bond_order": 0.96, "charge": 0.22, "angle_from_the_leaving_atom": 73}, {"atoms": "Si2–F6", "group": "F", "length_ang": 1.67, "bond_order": 0.56, "charge": -0.61, "hydrogen_bonds_accepted": 0, "angle_from_the_leaving_atom": 171}]}, {"point": "intermediate 2", "what": "an intermediate with the bond broken and a new group on the centre", "molecules": "Ge₃SiH₉F + GeH₃⁻ + HF + 3 H₂O", "free_energy_at_25_C_kJ_per_mol": {"ωB97M-V": 99.9, "PBE0-D3(BJ)": 108.0, "r²SCAN-D4": 100.4, "LC-ωPBE-D3(BJ)": 126.8, "ωB97M-V in C-PCM": 95.7}, "energy_without_thermal_terms_by_ωB97M-V_kJ_per_mol": 35.4, "centre": "Si2", "centre's_charge": 0.62, "centre's_neighbours": [{"atoms": "Si2–Ge5", "group": "GeH₃, which leaves", "length_ang": 3.828, "bond_order": 0.06, "charge": -0.31}, {"atoms": "Si2–Ge1", "group": "GeH₃", "length_ang": 2.397, "bond_order": 0.96, "charge": 0.22, "angle_from_the_leaving_atom": 80}, {"atoms": "Si2–Ge3", "group": "GeH₃", "length_ang": 2.397, "bond_order": 0.96, "charge": 0.22, "angle_from_the_leaving_atom": 76}, {"atoms": "Si2–Ge4", "group": "GeH₃", "length_ang": 2.397, "bond_order": 0.96, "charge": 0.22, "angle_from_the_leaving_atom": 75}, {"atoms": "Si2–F6", "group": "F", "length_ang": 1.68, "bond_order": 0.53, "charge": -0.62, "hydrogen_bonds_accepted": 0, "angle_from_the_leaving_atom": 176}]}, {"point": "saddle 3", "what": "Between the two ends of its descents, H24 moves from F7 to Ge5.", "unstable_mode_per_cm": "754i", "that_mode_mostly_changes": ["F7–H24", "Ge5–H24"], "free_energy_at_25_C_kJ_per_mol": {"ωB97M-V": 98.4, "PBE0-D3(BJ)": 109.6, "r²SCAN-D4": 99.0, "LC-ωPBE-D3(BJ)": 117.8, "ωB97M-V in C-PCM": 99.3}, "energy_without_thermal_terms_by_ωB97M-V_kJ_per_mol": 43.8, "note": "By ωB97M-V, with the thermal terms, it lies under a neighbouring minimum, and so is no barrier from that side.", "centre": "Si2", "centre's_charge": 0.61, "centre's_neighbours": [{"atoms": "Si2–Ge5", "group": "GeH₃, which leaves", "length_ang": 3.915, "bond_order": 0.04, "charge": -0.1}, {"atoms": "Si2–Ge1", "group": "GeH₃", "length_ang": 2.401, "bond_order": 0.96, "charge": 0.23, "angle_from_the_leaving_atom": 83}, {"atoms": "Si2–Ge3", "group": "GeH₃", "length_ang": 2.4, "bond_order": 0.96, "charge": 0.22, "angle_from_the_leaving_atom": 75}, {"atoms": "Si2–Ge4", "group": "GeH₃", "length_ang": 2.4, "bond_order": 0.96, "charge": 0.22, "angle_from_the_leaving_atom": 73}, {"atoms": "Si2–F6", "group": "F", "length_ang": 1.681, "bond_order": 0.55, "charge": -0.59, "hydrogen_bonds_accepted": 1, "angle_from_the_leaving_atom": 173}], "other_changing_bonds": [{"atoms": "Ge5–H24", "length_ang": 1.867, "bond_order": 0.54}, {"atoms": "F7–H24", "length_ang": 1.156, "bond_order": 0.38}]}, {"point": "the products' complex", "molecules": "Ge₃SiH₉F₂⁻ + GeH₄ + 3 H₂O", "free_energy_at_25_C_kJ_per_mol": {"ωB97M-V": -18.8, "PBE0-D3(BJ)": 14.7, "r²SCAN-D4": -4.4, "LC-ωPBE-D3(BJ)": 1.5, "ωB97M-V in C-PCM": -19.0}, "energy_without_thermal_terms_by_ωB97M-V_kJ_per_mol": -83.3, "centre": "Si2", "centre's_charge": 0.75, "centre's_neighbours": [{"atoms": "Si2–Ge5", "group": "GeH₄, which leaves", "length_ang": 4.671, "bond_order": 0, "charge": 0.39}, {"atoms": "Si2–Ge1", "group": "GeH₃", "length_ang": 2.399, "bond_order": 0.94, "charge": 0.19}, {"atoms": "Si2–Ge3", "group": "GeH₃", "length_ang": 2.395, "bond_order": 0.94, "charge": 0.2}, {"atoms": "Si2–Ge4", "group": "GeH₃", "length_ang": 2.396, "bond_order": 0.94, "charge": 0.19}, {"atoms": "Si2–F6", "group": "F", "length_ang": 1.936, "bond_order": 0.3, "charge": -0.63, "hydrogen_bonds_accepted": 2}, {"atoms": "Si2–F7", "group": "F", "length_ang": 1.751, "bond_order": 0.44, "charge": -0.67, "hydrogen_bonds_accepted": 0}]}], "barrier": {"at_25_C_kJ_per_mol": {"ωB97M-V": 108.4, "PBE0-D3(BJ)": 119.4, "r²SCAN-D4": 110.8, "LC-ωPBE-D3(BJ)": 134.3, "ωB97M-V in C-PCM": 104.3}, "range_over_the_methods_kJ_per_mol": 30.0, "that_range_as_percent_of_ωB97M-V's_barrier": 28, "by_ωB97M-V_it_runs": "from the separate reactants to saddle 2", "its_parts_by_ωB97M-V_kJ_per_mol": {"energy_in_a_vacuum": -11.2, "the_continuum": 52.7, "zero_point_energy": 3.9, "thermal_enthalpy": -3.8, "minus_T_times_entropy": 66.9}, "the_same_rise_by_the_structures'_B3LYP-D4_kJ_per_mol": 133.9}, "rates": [{"celsius": 25, "barrier_by_ωB97M-V_kJ_per_mol": 108.4, "log10_of_the_rate_per_second_with_1_mol_per_L_of_etchant": {"ωB97M-V": -6.2, "PBE0-D3(BJ)": -8.1, "r²SCAN-D4": -6.6, "LC-ωPBE-D3(BJ)": -10.7, "ωB97M-V in C-PCM": -5.5}, "log10_of_the_dilute_rate_constant_from_the_separate_reactants_by_ωB97M-V_L_per_mol_s": -6.2}, {"celsius": 80, "barrier_by_ωB97M-V_kJ_per_mol": 119.9, "log10_of_the_rate_per_second_with_1_mol_per_L_of_etchant": {"ωB97M-V": -4.9, "PBE0-D3(BJ)": -6.5, "r²SCAN-D4": -5.2, "LC-ωPBE-D3(BJ)": -8.7, "ωB97M-V in C-PCM": -4.3}}], "net_reaction": {"about": "That bond's reaction with the neutral reagent, between separate molecules in the continuum with no explicit water, each at 1 mol/L but for water, which is pure. Against eight measured equilibria, ωB97M-V's net reactions are 28 kJ/mol (109%) too favourable for the four in which HF replaces a borate's OH, and 6 (47%) off on average for the rest. Against the NBS tables (Wagman et al., J. Phys. Chem. Ref. Data 11, Suppl. 2, 1982), ωB97M-V in SMD hydrates a lone HF 14 kJ/mol (43%) too weakly, and a water 4 kJ/mol (16%) too strongly, which by itself makes the side with HF too high.", "smiles": "F + [GeH3][Si]([GeH3])([GeH3])[GeH3] >> F[Si]([GeH3])([GeH3])[GeH3] + [GeH4]", "free_energy_at_25_C_kJ_per_mol": {"ωB97M-V": -72.3, "PBE0-D3(BJ)": -52.2, "r²SCAN-D4": -69.0, "LC-ωPBE-D3(BJ)": -60.0, "CCSD(T)": -64.9, "ωB97M-V in C-PCM": -71.3}, "energy_without_thermal_terms_by_ωB97M-V_kJ_per_mol": -59.8}, "other_saddles_or_held_points": {"about": "These are the structures' own B3LYP-D4 energies, with no thermal terms, above the reactants' complex. None is on the paths above.", "list": [{"between": ["the reactants' complex", "intermediate 2"], "is_a_saddle": true, "energy_kJ_per_mol": 106.6, "changing_bonds_ang": ["Si–Ge 3.10"]}]}, "starts_in_the_search": 8855, "series": ["Si–GeH₃, with H or GeH₃ on the centre, in which what changes is the number of GeH₃ groups on the centre", "Si–GeH₃, with OH or GeH₃ on the centre, in which what changes is the number of GeH₃ groups on the centre", "Si–GeH₃, with F or GeH₃ on the centre, in which what changes is the number of GeH₃ groups on the centre", "Si–GeH₃, with GeH₃ or OSiH₃ on the centre, in which what changes is the number of OSiH₃ groups on the centre", "Si(GeH₃)₃–GeH₃ with each etchant"], "structures_ang": {"the separate cluster": ["Ge 1.841 -1.456 0.457", "Si -0.002 -0.003 0.002", "Ge -2.052 -1.191 0.312", "Ge 0.139 0.776 -2.253", "Ge 0.071 1.870 1.486", "H 1.792 -1.970 1.913", "H 1.818 -2.680 -0.484", "H 3.182 -0.719 0.255", "H -2.167 -1.719 1.758", "H -2.137 -2.396 -0.649", "H -3.263 -0.273 0.038", "H 0.094 -0.407 -3.244", "H -1.035 1.722 -2.582", "H 1.457 1.546 -2.484", "H 1.375 2.672 1.290", "H -1.120 2.818 1.228", "H 0.008 1.409 2.958"], "the reactants' complex": ["Ge 0.901 -0.211 2.598", "Si -0.309 -1.553 1.030", "Ge 0.021 -3.855 1.586", "Ge 0.432 -1.184 -1.214", "Ge -2.631 -1.015 1.196", "F -0.276 2.395 -3.938", "F -1.717 2.812 -2.215", "O -0.624 2.567 0.177", "O 2.041 2.076 -0.228", "O 2.285 2.107 -3.024", "H 0.788 -0.819 4.014", "H 0.355 1.230 2.655", "H 2.398 -0.145 2.225", "H -0.467 -4.146 3.022", "H -0.757 -4.773 0.618", "H 1.516 -4.232 1.505", "H -0.138 0.123 -1.792", "H 1.972 -1.122 -1.282", "H -0.038 -2.350 -2.112", "H -2.859 0.484 0.901", "H -3.168 -1.308 2.614", "H -3.470 -1.832 0.188", "H -1.059 2.638 -0.711", "H -1.101 1.859 0.637", "H 1.075 2.192 -0.045", "H 2.252 1.186 0.091", "H 2.198 2.079 -2.045", "H 1.365 2.200 -3.352", "H -0.985 2.597 -3.098"], "saddle 1": ["Ge -3.106 -1.431 0.376", "Si -1.170 -0.362 -0.791", "Ge 0.439 -1.679 0.389", "Ge -1.710 1.817 0.029", "Ge -1.844 -1.002 -2.995", "F 0.387 0.488 -1.824", "F 4.135 0.614 -0.268", "O 2.124 1.822 -0.530", "O 3.477 -0.093 2.288", "O 1.419 1.742 2.078", "H -4.503 -0.883 -0.060", "H -3.143 -1.315 1.935", "H -3.231 -2.968 0.126", "H 0.082 -3.182 0.271", "H 0.403 -1.348 1.901", "H 1.902 -1.525 -0.081", "H -0.813 2.970 -0.478", "H -3.170 2.181 -0.339", "H -1.642 1.832 1.577", "H -2.075 0.236 -3.895", "H -0.760 -1.860 -3.691", "H -3.155 -1.826 -3.025", "H 3.797 0.073 1.373", "H 3.207 1.166 -0.425", "H 1.445 1.294 -1.056", "H 3.087 -0.980 2.252", "H 2.092 1.044 2.270", "H 0.559 1.308 2.195", "H 1.768 1.867 0.399"], "intermediate 1": ["Ge -3.074 -1.415 0.365", "Si -1.128 -0.336 -0.829", "Ge 0.444 -1.676 0.379", "Ge -1.714 1.822 0.023", "Ge -1.869 -1.015 -3.004", "F 0.358 0.481 -1.816", "F 4.148 0.614 -0.260", "O 2.134 1.836 -0.521", "O 3.472 -0.101 2.304", "O 1.420 1.741 2.083", "H -4.481 -0.879 -0.063", "H -3.122 -1.305 1.926", "H -3.208 -2.956 0.122", "H 0.079 -3.177 0.253", "H 0.389 -1.350 1.892", "H 1.919 -1.537 -0.064", "H -0.832 2.998 -0.461", "H -3.177 2.173 -0.346", "H -1.653 1.819 1.571", "H -2.121 0.209 -3.919", "H -0.805 -1.883 -3.719", "H -3.181 -1.839 -2.993", "H 3.802 0.063 1.393", "H 3.235 1.161 -0.415", "H 1.459 1.314 -1.042", "H 3.078 -0.986 2.263", "H 2.091 1.042 2.276", "H 0.559 1.307 2.190", "H 1.777 1.876 0.408"], "saddle 2": ["Ge 3.572 1.103 1.505", "Si 1.956 -0.416 0.569", "Ge -0.061 -0.424 1.866", "Ge 1.945 -0.286 -1.825", "Ge 0.080 2.604 -0.302", "F 2.616 -1.921 0.867", "F -3.982 0.250 -0.323", "O -3.708 -2.443 0.231", "O -1.457 -2.377 -1.380", "O -1.983 0.276 -1.627", "H 4.752 0.269 2.060", "H 4.136 2.075 0.450", "H 2.989 1.928 2.669", "H 0.113 -1.513 2.959", "H -0.248 0.924 2.587", "H -1.332 -0.754 1.074", "H 3.002 -1.305 -2.332", "H 0.602 -0.641 -2.480", "H 2.388 1.110 -2.303", "H -0.838 3.520 0.634", "H 0.326 3.717 -1.425", "H 1.427 2.919 0.488", "H -2.207 -2.514 -0.751", "H -3.097 0.299 -0.889", "H -3.895 -1.484 0.140", "H -0.656 -2.527 -0.855", "H -1.278 0.840 -1.200", "H -1.660 -0.664 -1.578", "H -3.502 -2.567 1.170"], "intermediate 2": ["Ge 3.413 1.804 1.438", "Si 2.242 -0.183 0.785", "Ge 0.166 -0.551 1.923", "Ge 2.217 -0.609 -1.573", "Ge -0.095 2.463 -0.691", "F 3.225 -1.416 1.368", "F -3.998 -0.030 0.618", "O -3.208 -2.681 0.447", "O -1.757 -1.930 -1.789", "O -2.785 0.542 -1.358", "H 2.564 2.669 2.391", "H 4.722 1.433 2.181", "H 3.792 2.662 0.215", "H -0.969 -0.858 0.932", "H 0.291 -1.749 2.895", "H -0.239 0.689 2.748", "H 2.745 -2.035 -1.861", "H 0.800 -0.497 -2.169", "H 3.125 0.388 -2.324", "H 0.989 2.877 -1.793", "H 0.924 1.447 0.056", "H 0.251 3.681 0.288", "H -0.813 -1.908 -1.566", "H -3.463 0.261 -0.238", "H -3.580 -1.787 0.606", "H -2.205 -2.308 -0.994", "H -2.038 1.177 -1.160", "H -2.343 -0.318 -1.603", "H -3.974 -3.235 0.231"], "saddle 3": ["Ge 2.791 2.128 1.023", "Si 1.429 0.197 0.597", "Ge -0.473 0.039 2.052", "Ge 1.127 -0.278 -1.736", "Ge -1.098 2.851 -0.779", "F 2.367 -1.090 1.133", "F -3.215 0.821 -1.508", "O -2.976 -1.564 -0.297", "O -0.920 -3.266 -0.930", "O 1.126 -3.723 0.886", "H 4.095 1.688 1.728", "H 3.169 2.846 -0.287", "H 2.063 3.129 1.941", "H -1.659 0.911 1.609", "H -0.944 -1.429 2.133", "H -0.043 0.477 3.469", "H 1.801 0.816 -2.588", "H 1.798 -1.631 -2.064", "H -0.356 -0.361 -2.135", "H -1.305 3.834 0.435", "H -0.481 3.846 -1.836", "H 0.246 2.158 -0.289", "H -1.629 -2.608 -0.724", "H -2.425 1.623 -1.245", "H -3.033 -0.679 -0.731", "H -0.545 -2.971 -1.773", "H 0.401 -3.500 0.257", "H 1.613 -2.891 1.008", "H -2.923 -1.372 0.651"], "the products' complex": ["Ge -0.678 0.553 1.667", "Si -1.079 -1.259 0.148", "Ge -0.711 -3.488 0.946", "Ge -1.306 -0.946 -2.216", "Ge -1.723 3.120 -1.344", "F 0.827 -1.250 -0.195", "F -2.805 -1.282 0.444", "O 3.263 1.405 1.351", "O 2.823 -1.387 1.695", "O 2.151 0.902 -1.117", "H -1.986 1.150 2.244", "H 0.165 0.086 2.880", "H 0.103 1.725 1.030", "H -1.997 -4.203 1.430", "H -0.089 -4.387 -0.152", "H 0.285 -3.514 2.131", "H -2.763 -0.682 -2.671", "H -0.832 -2.213 -2.975", "H -0.445 0.218 -2.757", "H -1.831 4.186 -0.240", "H -0.242 2.890 -1.688", "H -2.464 3.610 -2.602", "H 1.621 0.117 -0.844", "H 3.055 -0.434 1.681", "H -2.353 1.807 -0.857", "H 2.863 1.324 0.450", "H 1.491 1.564 -1.376", "H 2.082 -1.442 1.056", "H 2.574 1.832 1.882"]}, "run_times": ["search by a learned potential (OrbMol-v2) plus a model of solvation (29 atoms): 989 s on 32 vCPUs (AMD EPYC).", "convergence of saddles, with the descents to their ends, by B3LYP-D4 in C-PCM water, in PySCF, 4 runs (29 atoms): 1,027 to 2,561 s each on 16 vCPUs (AMD EPYC).", "relaxation of the lowest candidates by B3LYP-D4 in C-PCM water, in PySCF, 6 runs (29 atoms): 55 to 1,173 s each on 16 vCPUs (AMD EPYC).", "vibrations by B3LYP-D4 in C-PCM water, in PySCF, 7 runs (29 atoms): 752 to 1,132 s each on 32 vCPUs (AMD EPYC, Intel Xeon).", "search by a learned potential (OrbMol-v2) plus a model of solvation, 3 runs (12 to 17 atoms): 27 to 333 s each on 16 vCPUs (AMD EPYC).", "relaxation of the lowest candidates by B3LYP-D4 in C-PCM water, in PySCF, 2 runs (14 to 17 atoms): 53 to 55 s each on 8 vCPUs (AMD EPYC, Intel Xeon).", "vibrations by B3LYP-D4 in C-PCM water, in PySCF, 2 runs (14 to 17 atoms): 183 to 313 s each on 16 vCPUs (AMD EPYC, Intel Xeon).", "relaxation of the lowest candidates by B3LYP-D4 in C-PCM water, in PySCF, 3 runs (2 to 12 atoms): 12 to 105 s each on 4 vCPUs (AMD EPYC).", "vibrations by B3LYP-D4 in C-PCM water, in PySCF, 3 runs (2 to 12 atoms): 7 to 189 s each on 4 vCPUs (AMD EPYC).", "search by a learned potential (OrbMol-v2) plus a model of solvation, 2 runs (2 to 5 atoms): 11 to 15 s each on 4 vCPUs (AMD EPYC).", "def2-TZVPD single points in PySCF, in four functionals in SMD water, and in ωB97M-V also in C-PCM and a vacuum, 7 runs (29 atoms): 703 to 945 s each on 8 vCPUs (AMD EPYC, Intel Xeon).", "def2-TZVPD single points in PySCF, in four functionals in SMD water, and in ωB97M-V also in C-PCM and a vacuum, 5 runs (2 to 17 atoms): 11 to 274 s each on 4 vCPUs (AMD EPYC, Intel Xeon)."]}